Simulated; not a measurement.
{"material": "LuRhSn", "space_group": "P-62m (189)", "method": "Plane-wave PAW DFT in our DFT code, on a perfect, fully ordered crystal, which may really be disordered, or stable only at another pressure or temperature. The main method, r²SCAN, relaxed it at 0 K within its space group, and searched its primitive cell for a lower electronic or magnetic state. Its Fermi surface is in r²SCAN, PBEsol, LAK (the meta-GGA of Lebeda, Aschebrock and Kümmel), HSE06 and r²SCAN with spin–orbit coupling, all from that structure and any moments, with no further search. Spin–orbit coupling is left out unless it's named. The interpolated bands were cut into sheets at a row of energies, for a thermal mean at 295 K, and Chambers's formula was summed over the electrons' semiclassical orbits on them, without magnetic breakdown. Except in any section on phonons, the scattering isn't calculated. Every state is assumed to have either the same mean free path λ or the same relaxation time, whose size then cancels from the weak-field Hall coefficient. In r²SCAN with spin–orbit coupling the sheets are the program's coarser ones, since the run with the usual ones failed. The Hall tensors for assumed scattering in r²SCAN with spin–orbit coupling, at 295 K, and any bands' parts of them, come instead from further runs, in which our own code summed the weak-field limit of Chambers's formula over the sheets' triangles, with no orbits. Those sheets were cut at the usual accuracy, though in r²SCAN with spin–orbit coupling without the program's optional refinement.", "definitions": "The Hall tensor R is that of E = (R B) × J, and is negative for electrons. Its mean is a third of its trace. The Hall density is 1/|eR|, from that mean, and counts the carriers only for a single round pocket. ρλ is the resistivity times an equal path, and its mean is that of the mean conductivity. The Hall mobility is the size of the mean R over the mean resistivity, so in an anisotropic metal it mixes directions. It's left out where the anisotropy is extreme, or puts it above the mobility for every choice of axes. The ballistic conductance is per area of the named plane. x lies along a, y in the plane of a and b, and z at right angles to both.", "tests": "Our tests, as shares of a Hall tensor's largest component (or of 0.5e-10 m³/C, if that is more), for assumed scattering: in the main method, finer meshes and sheets moved about 4,000 metals' tensors at 0 K by a median 0.3%, about one in 100 by over 10%, and the worst by 56%. Our own sum over the triangles stands in for the orbits where the usual sheets failed, where ρλ differs over tenfold between directions, or where the tensors at 0 and 295 K lie very far apart. In PBEsol, VASP with BoltzTraP2 repeated 131 cells of up to 8 atoms within a median 2.5% for equal paths and 5% for equal times, though a tenth were over about 20% off, and the worst 73%. The finer settings moved the mean transverse magnetoresistance at 100 T nm by a median 0.3% of itself and up to 20%, where it's over 0.001%. HSE06's k-mesh is twice as coarse as the others', and neither it nor the phonons' meshes were tested.", "lab_check": "Our Hall coefficients missed their lab check, which was fixed beforehand for equal paths. In 15 nonmagnetic compounds at room temperature, two of them silicides and none an aluminide, the main method's differed from the measured ones by a median 59%, with one sign wrong, and 5 of 14 elements' signs were wrong too. For equal times the compounds' differed by 57%, with no sign wrong. With the phonons' own scattering they differed by 39%, with no sign wrong, in the 14 that gave a value. Most of the measurements are of films or were read off figures, and three doubtful ones were left out. Other studies of three of our worst misses, which we looked for only afterwards, differ from those used by up to tenfold and lie nearer to ours, so these figures may overstate our errors up to twofold.", "series": ["Crystals in P-62m with 1+2 Rh, 3 Sn and 3 X in the primitive cell: Hall coefficients", "Crystals in P-62m with 3 Lu, 3 Sn and 1+2 X in the primitive cell: Hall coefficients"], "doubts": ["Some of these results are doubtful; see the notes after them."], "with_the_phonons'_scattering": "Its phonons weren't calculated, so its stability is unchecked too.", "Hall_coefficient_at_295_K_for_assumed_scattering_1e-10_m3_C": {"r²SCAN": {"equal_mean_free_paths": {"field along a": 1.1, "field along c": 7.03, "mean": 3.08}, "equal_relaxation_times": {"field along a": 1.73, "field along c": 9.6, "mean": 4.35}}, "PBEsol": {"equal_mean_free_paths": {"field along a": 1.26, "field along c": 6.96, "mean": 3.16}, "equal_relaxation_times": {"field along a": 1.85, "field along c": 10.1, "mean": 4.6}}, "LAK": {"equal_mean_free_paths": {"field along a": 1.24, "field along c": 8.27, "mean": 3.59}, "equal_relaxation_times": {"field along a": 1.52, "field along c": 9.33, "mean": 4.12}}, "HSE06": {"equal_mean_free_paths": {"field along a": 1.48, "field along c": 9.42, "mean": 4.13}, "equal_relaxation_times": {"field along a": 2.35, "field along c": 9.27, "mean": 4.66}}, "r²SCAN with spin–orbit coupling": {"equal_mean_free_paths": {"field along a": 1.04, "field along c": 7.51, "mean": 3.2}, "equal_relaxation_times": {"field along a": 1.82, "field along c": 9.78, "mean": 4.47}}}, "its_mean_for_equal_paths": {"sign": "All 5 methods with a value have it positive, though they share that assumption.", "range_across_methods_1e-10_m3_C": 1.05, "as_percent_of_their_mean_size": 31.0}, "from_that_mean": {"r²SCAN": {"sign": "as of holes", "Hall_density_1e22_per_cm3": 2.03, "Hall_density_per_atom": 0.406, "Hall_mobility_for_each_nm_of_path_cm2_V_s": 1.71}, "PBEsol": {"sign": "as of holes", "Hall_density_1e22_per_cm3": 1.98, "Hall_density_per_atom": 0.396, "Hall_mobility_for_each_nm_of_path_cm2_V_s": 1.79}, "LAK": {"sign": "as of holes", "Hall_density_1e22_per_cm3": 1.74, "Hall_density_per_atom": 0.349, "Hall_mobility_for_each_nm_of_path_cm2_V_s": 2.05}, "HSE06": {"sign": "as of holes", "Hall_density_1e22_per_cm3": 1.51, "Hall_density_per_atom": 0.303, "Hall_mobility_for_each_nm_of_path_cm2_V_s": 2.17}, "r²SCAN with spin–orbit coupling": {"sign": "as of holes", "Hall_density_1e22_per_cm3": 1.95, "Hall_density_per_atom": 0.391, "Hall_mobility_for_each_nm_of_path_cm2_V_s": 1.77}}, "by_band_in_r²SCAN_for_equal_paths": {"about": "The bands near the Fermi level, upwards in energy, but for those with next to no part. Two that a screw axis sticks together on a face of the zone count as one.", "bands": [{"percent_of_the_conductivity": 15.9, "part_of_the_mean_Hall_coefficient_1e-10_m3_C": 1.61}, {"percent_of_the_conductivity": 38.4, "part_of_the_mean_Hall_coefficient_1e-10_m3_C": 0.905}, {"percent_of_the_conductivity": 30.8, "part_of_the_mean_Hall_coefficient_1e-10_m3_C": 1.55}, {"percent_of_the_conductivity": 14.8, "part_of_the_mean_Hall_coefficient_1e-10_m3_C": -0.989}, {"percent_of_the_conductivity": 0.0, "part_of_the_mean_Hall_coefficient_1e-10_m3_C": -0.007}]}, "magnetoresistance": {"about": "The rise of the resistivity in a field, in % and to no finer than 0.001, for equal paths. It depends only on the field times the path. A mean is over fields and currents along x, y and z. These values have no lab check.", "transverse_mean": {"r²SCAN": {"100 T nm": 1.1, "1000 T nm": 28.0}, "PBEsol": {"100 T nm": 1.3, "1000 T nm": 30.0}, "LAK": {"100 T nm": 1.0, "1000 T nm": 25.0}, "HSE06": {"100 T nm": 0.97, "1000 T nm": 22.0}, "r²SCAN with spin–orbit coupling": {"100 T nm": 1.0, "1000 T nm": 27.0}}, "longitudinal_mean": {"r²SCAN": {"100 T nm": 0.41, "1000 T nm": 9.0}, "PBEsol": {"100 T nm": 0.52, "1000 T nm": 10.0}, "LAK": {"100 T nm": 0.37, "1000 T nm": 7.6}, "HSE06": {"100 T nm": 0.33, "1000 T nm": 6.4}, "r²SCAN with spin–orbit coupling": {"100 T nm": 0.38, "1000 T nm": 8.6}}, "in_r²SCAN_at_100_T_nm": {"field along x": {"current along x": 0.56, "current along y": 1.4, "current along z": 0.89}, "field along y": {"current along x": 1.4, "current along y": 0.57, "current along z": 0.9}, "field along z": {"current along x": 0.98, "current along y": 0.98, "current along z": 0.12}}}, "Fermi_surface": {"r²SCAN": {"rho_lambda_1e-16_ohm_m2": {"along a": 21.9, "along c": 13.2, "mean": 18.0}, "mean_speed_1e5_m_s": 4.86, "ballistic_conductance_1e15_S_m2": {"(0001)": 0.483, "(10-10)": 0.35, "(11-20)": 0.353, "(10-11)": 0.475}}, "PBEsol": {"rho_lambda_1e-16_ohm_m2": {"along a": 22.2, "along c": 12.5, "mean": 17.7}, "mean_speed_1e5_m_s": 4.5, "ballistic_conductance_1e15_S_m2": {"(0001)": 0.509, "(10-10)": 0.349, "(11-20)": 0.353, "(10-11)": 0.492}}, "LAK": {"rho_lambda_1e-16_ohm_m2": {"along a": 20.7, "along c": 13.3, "mean": 17.5}, "mean_speed_1e5_m_s": 4.96, "ballistic_conductance_1e15_S_m2": {"(0001)": 0.479, "(10-10)": 0.366, "(11-20)": 0.366, "(10-11)": 0.48}}, "HSE06": {"rho_lambda_1e-16_ohm_m2": {"along a": 21.3, "along c": 15.6, "mean": 19.0}, "mean_speed_1e5_m_s": 5.83, "ballistic_conductance_1e15_S_m2": {"(0001)": 0.413, "(10-10)": 0.351, "(11-20)": 0.351, "(10-11)": 0.43}}, "r²SCAN with spin–orbit coupling": {"rho_lambda_1e-16_ohm_m2": {"along a": 21.9, "along c": 13.4, "mean": 18.1}, "mean_speed_1e5_m_s": 4.72, "ballistic_conductance_1e15_S_m2": {"(0001)": 0.476, "(10-10)": 0.35, "(11-20)": 0.35, "(10-11)": 0.47}}}, "at_0_K": {"Hall_coefficient_1e-10_m3_C": {"r²SCAN": {"equal_mean_free_paths": {"field along a": 1.11, "field along c": 6.28, "mean": 2.83}, "equal_relaxation_times": {"field along a": 1.68, "field along c": 9.24, "mean": 4.2}}}, "largest_change_of_a_component_with_finer_meshes_and_sheets_in_r²SCAN": {"equal_mean_free_paths": {"1e-10_m3_C": 0.02, "percent_of_the_largest_component": 0.3}, "equal_relaxation_times": {"1e-10_m3_C": 0.017, "percent_of_the_largest_component": 0.2}}}, "copper_calculated_likewise": {"Hall_coefficient_at_295_K_1e-10_m3_C": {"with_the_phonons'_scattering": {"r²SCAN": -0.399, "PBEsol": -0.389, "RPBE": -0.477}, "equal_mean_free_paths": {"r²SCAN": -0.357, "PBEsol": -0.358, "LAK": -0.35, "HSE06": -0.375}, "equal_relaxation_times": {"r²SCAN": -0.452, "PBEsol": -0.453, "LAK": -0.444, "HSE06": -0.472}}, "transverse_magnetoresistance_at_100_T_nm_percent": {"r²SCAN": 0.027, "PBEsol": 0.027, "LAK": 0.027, "HSE06": 0.028}}, "structure_in_r²SCAN": {"conventional_cell": {"lengths_A": [7.5399, 7.5399, 3.6612], "angles_deg": [90.0, 90.0, 120.0]}, "primitive_vectors_A": [[7.5399, 0.0, 0.0], [-3.7699, 6.5297, 0.0], [0.0, 0.0, 3.6612]], "fractional_sites": [["Lu", 0.401, 0.0, 0.0], ["Lu", 0.0, 0.401, 0.0], ["Lu", 0.599, 0.599, 0.0], ["Rh", 0.0, 0.0, 0.0], ["Rh", 0.3333, 0.6667, 0.5], ["Rh", 0.6667, 0.3333, 0.5], ["Sn", 0.7326, 0.0, 0.5], ["Sn", 0.0, 0.7326, 0.5], ["Sn", 0.2674, 0.2674, 0.5]]}, "notes_on_the_results": {"doubts": ["In HSE06 the program warned of a possible lower state, with a gap or unpaired spins, though true metals can get that warning too. None was searched for."]}, "run_times": ["r²SCAN relaxation of the crystal, with a search for lower electronic states, in our DFT code (9 atoms): 186 s on 32 vCPUs (AMD EPYC 9755).", "r²SCAN Fermi sheets at 295 K, with their orbits in a magnetic field, in our DFT code (9 atoms): 241 s on 16 vCPUs (AMD EPYC).", "r²SCAN Fermi sheets at 0 K, with their orbits in a magnetic field, in our DFT code, 2 runs (9 atoms): 67 to 150 s each on 16 vCPUs (Intel Xeon).", "PBEsol Fermi sheets at 295 K, with their orbits in a magnetic field, in our DFT code (9 atoms): 182 s on 16 vCPUs (Intel Xeon).", "LAK Fermi sheets at 295 K, with their orbits in a magnetic field, in our DFT code (9 atoms): 318 s on 16 vCPUs (Intel Xeon).", "HSE06 Fermi sheets at 295 K, with their orbits in a magnetic field, in our DFT code (9 atoms): 437 s on 16 vCPUs (Intel Xeon).", "r²SCAN with spin–orbit coupling Fermi sheets at 295 K, with their orbits in a magnetic field, in our DFT code, in which at least one calculation stopped for want of memory: 125 s on 16 vCPUs (AMD EPYC).", "r²SCAN with spin–orbit coupling Fermi sheets at 295 K, with their orbits in a magnetic field, in our DFT code (9 atoms): 66 s on 16 vCPUs (AMD EPYC).", "r²SCAN with spin–orbit coupling Fermi sheets at 295 K, for the sum over their triangles, in our DFT code (9 atoms): 445 s on 16 vCPUs (AMD EPYC)."]}